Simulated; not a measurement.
{"formula": "Np", "space_group": "Pnma", "property": "orbital make-up of the electronic states", "method": {"name": "r²SCAN, with Löwdin's projections of the states", "program": "our DFT code", "known_error": "In our tests on 61 crystals, our DFT code and VASP agreed within 0.05 eV on a centre and 1 point on a share nine times in ten, but another choice of orbitals often changes a share by 10 to 60% of itself, and typically moves a centre by 0.1 eV, or by 0.3 for an early metal's d and 0.7 for a metal's p."}, "notes": ["Our DFT code projects the states on free atoms' orbitals, made orthogonal by Löwdin's method, and our own script averages over energy, so counts and shares are approximate.", "A shell's centre is the mean energy of the middle 80% of its filled states, over all its element's atoms, and its marks are the means around their 10% and 90% points. Its count includes its share of the bonds, so a formally empty shell has one too.", "Energies are from the Fermi level, and states are counted down to −12 eV, or −17 for Np 6d. A shell may have gaps between its marks, so its centre is a mean and needn't be a level. Weight in a distant band can pull a mark far out, and the centre too.", "In reality the 5f states of Np are much changed by spin–orbit coupling and by correlation, which are left out, so their figures are only a rough guide.", "Densities of states are of both spins, and are converged to about 5%, except beside narrow peaks and in dips. Those at the Fermi level are averaged over about 0.1 eV, so beside a steep edge they take in its tail.", "The rest of the states lies in shells that aren't named, such as most elements' outer s, or in no orbital, as between the atoms. Most metals' empty p shells aren't projected on, so their neighbours' counts and shares take in part of that weight.", "The d shell of Np is wide enough to take in part of the neighbours' states, so its weight in the filled states and at the Fermi level can be too high.", "The remaining notes are on the crystal's structure and ground state.", "DFT can miss strong correlation in the 5f bands of neptunium, so the real states at the Fermi level may be quite different."], "caution": "The crystal's structure or ground state is in some doubt; see the notes after the results.", "values": {"filled_shells": {"Np 6d": {"electrons_per_atom": 2.4, "centre_eV": -2.53, "lower_mark_eV": -5.2, "upper_mark_eV": -0.9}, "Np 5f": {"electrons_per_atom": 4.3, "centre_eV": -1.21, "lower_mark_eV": -2.6, "upper_mark_eV": -0.3}}, "states_at_the_fermi_level_per_eV_per_atom": 1.97, "mean_states_per_eV_per_atom_in_ranges_from_the_fermi_level": {"−1.5 to 0 eV": 2.36, "−0.3 to 0 eV": 1.79, "0 to 0.3 eV": 2.61, "0 to 1.5 eV": 2.7}, "shares_at_the_fermi_level_percent": {"Np 5f": 87, "Np 6d": 10, "the rest": 3}, "states_at_the_fermi_level_per_eV_per_atom_of_its_element": {"Np 6d": 0.2, "Np 5f": 1.71}}, "structure": {"cell": {"a": 6.581, "b": 4.632, "c": 4.769}, "sites": [["Np", "4c", 0.0491, 0.25, 0.2234], ["Np", "4c", 0.319, 0.25, 0.8704]], "relaxed_in": "r²SCAN", "starting_structure": "a measured one from the Crystallography Open Database"}, "ground_state": {"method": "r²SCAN", "program": "our DFT code", "energy_above_hull_meV_per_atom": 0, "magnetic_order": "none"}, "notes_on_the_results": {"notes": ["Within 1.5 eV of the Fermi level the density of states, per eV and atom and averaged over about 0.1 eV, is highest (3.34) at +1.45 eV. Within 1.5 eV of the Fermi level it is lowest (1.69) at −0.10 eV.", "The remaining notes are on the crystal's structure and ground state.", "Its volume ends 5% smaller than in the measured structure from which it began, which is beyond the usual error."]}, "run_times": {"this_property": ["Our DFT code, r²SCAN single point with density of states (8 atoms, 384 k-points, 1,960-point k-mesh for the density of states): 43 s on 16 vCPUs (AMD EPYC)."]}}